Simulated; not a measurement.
{"formula": "RhBe", "space_group": "Pm-3m", "property": "surface energy and work function", "of": {"face": "(1 0 0)", "terminations": ["Be, with Rh at 1.38 Å beneath it as cut", "Rh, with Be at 1.38 Å beneath it as cut"]}, "method": {"name": "r²SCAN on a slab", "program": "dft", "known_error": "In our r²SCAN tests, work functions were 0.2 eV too low on average and up to 0.7 (37 faces of 16 crystals), and five elements' mean surface energies within 21% of measurement; compounds' are untested."}, "notes": ["The surface stress is rough: in our test on one face of a metal, it went from 0.8 to 1.9 N/m with the mesh and the thickness.", "The cut breaks 52.3 Rh–Be (2.39 Å), 13.1 Be–Be (2.76 Å) and 13.1 Rh–Rh (2.76 Å) bonds per nm², for the two new faces together.", "The slab's two sides differ, so its energy and stress are their means, and any pair of numbers is in the order of the terminations.", "The slab is bare and stoichiometric. A learned potential (PET-OMat) chose its cut and starting positions, from which r²SCAN relaxed it, with its middle held. A reconstruction may have been missed, and no other thickness was tried."], "values": {"mean_surface_energy_J_per_m2": 2.43, "work_function_eV": [4.09, 4.28], "mean_tensile_surface_stress_averaged_over_directions_N_per_m": 0.3, "outer_atoms_move_out_from_slab_middle_A": [{"Be": -0.29}, {"Rh": -0.09}]}, "structure": {"cell": {"a": 2.764}, "sites": [["Rh", "1a", 0, 0, 0], ["Be", "1b", 0.5, 0.5, 0.5]], "relaxed_in": "r²SCAN", "starting_structure": "a calculated one from the Materials Project", "slab": {"atoms": 12, "thickness_A": 16.6, "surface_cell": {"a": 2.76, "b": 2.76, "gamma": 90.0}}}, "ground_state": {"method": "r²SCAN", "program": "dft", "energy_above_hull_meV_per_atom": 0, "magnetic_order": "none"}, "run_times": {"this_property": ["The learned potential PET-OMat, first guess at the structure, which DFT may not use (2 atoms): 10 s on 4 vCPUs (AMD EPYC).", "The learned potential PET-OMat, screening and relaxations of candidate slabs, 3 runs (at most 112 atoms): from 22 s (1 face) to 61 s (7 faces) on 16 vCPUs (AMD EPYC), summing to 1.8 min.", "r²SCAN relaxation in a fixed cell (16 atoms, 140 k-points, cell with vacuum, 5 steps): 26 s on 4 vCPUs (AMD EPYC 9R45).", "r²SCAN single point (16 atoms, 280 k-points, cell with vacuum): 50 s on 16 vCPUs (Intel Xeon).", "r²SCAN single point (2 atoms, 9,520 k-points): 15 s on 4 vCPUs (Intel Xeon 6975P-C).", "r²SCAN relaxation in a fixed cell, 3 runs (cell with vacuum, 5 steps): from 11 s (12 atoms, 196 k-points) to 48 s (40 atoms, 60 k-points) on 16 vCPUs (AMD EPYC), summing to 74 s.", "r²SCAN single point, 4 runs: from 10 s (2 atoms, 9,600 k-points) to 39 s (4 atoms, 4,592 k-points) on 4 vCPUs (AMD EPYC), summing to 1.7 min.", "r²SCAN single point, 2 runs (cell with vacuum): 10 s (20 atoms, 196 k-points) and 40 s (40 atoms, 112 k-points) on 16 vCPUs (AMD EPYC).", "Together these used 86 vCPU-minutes.", "These runs were for 4 cuts of its faces together."]}}